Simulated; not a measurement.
{"formula": "Tl2Te3", "space_group": "Cc", "property": "relaxed structure and ground state", "method": {"name": "revPBE", "program": "dft", "in_general": "The crystal is relaxed with density functional theory in a plane-wave PAW code, using revPBE, a GGA functional, with spin. DFT starts from a learned potential's guess (PET-MAD or PET-OMat) where that lies near the starting structure, and from the starting structure too where the guess goes far. A few collinear magnetic orders are tried wherever a moment survives, and the relaxation keeps the starting symmetry unless such an order lowers it. All this is at 0 K, for perfectly ordered crystals, without zero-point energy, spin–orbit coupling, a Hubbard U or long-range dispersion forces.", "caveats": ["Spin–orbit coupling, which is left out, may narrow or close this gap. In our tests on 202 insulators with thallium, pooled over methods from PBE and r²SCAN to hybrids and G₀W₀, it took 0.15 eV off the gap in the median, and up to 1.0."]}, "structure": {"cell": {"a": 12.41, "b": 7.059, "c": 10.624, "beta": 119.87}, "sites": [["Tl", "4a", 0, -0.0349, 0], ["Tl", "4a", 0.0837, 0.4307, 0.7823], ["Te", "4a", 0.288, 0.237, 0.5384], ["Te", "4a", 0.3023, 0.3613, 0.1531], ["Te", "4a", 0.3201, 0.0357, 0.7886]], "relaxed_in": "revPBE", "starting_structure": "a calculated one from the Materials Project", "before_relaxation": {"space_group": "Cc", "cell": {"a": 12.097, "b": 6.817, "c": 10.457, "beta": 122.33}, "sites": [["Tl", "4a", 0, 0.005, 0], ["Tl", "4a", 0.0784, 0.4161, 0.7489], ["Te", "4a", 0.2714, 0.2302, 0.5261], ["Te", "4a", 0.2907, 0.3603, 0.1401], ["Te", "4a", 0.3293, 0.0441, 0.7971]]}}, "values": {"volume_Å3_per_atom": 40.35, "density_g_per_cm3": 6.51, "formation_energy_eV_per_atom": -0.201, "band_gap_eV": 0.6, "least_direct_gap_eV": 0.69, "magnetic_order": "none"}, "notes_on_the_results": {"notes": ["Relaxed Tl₂Te₃: space group Cc, 10 atoms in the primitive cell, 40.35 Å³ per atom, 6.51 g/cm³", "Neighbours: Tl1 has 6 Te at 3.48 to 3.77 Å [1 more Te at 4.30 Å]. Tl2 has 7 Te at 3.39 to 4.02 Å and 1 Tl at 3.84 Å [2 more Te at 4.60 to 4.64 Å]. Te1 has 2 Te at 2.86 and 3.06 Å (98° apart) and 4 Tl at 3.53 to 3.92 Å. Te2 has 2 Te at 3.06 and 3.11 Å (176° apart) and 5 Tl at 3.48 to 3.89 Å. Te3 has 2 Te at 2.86 and 3.11 Å and 4 Tl at 3.39 to 4.02 Å.", "DFT ends in this structure both from the starting structure and from a learned potential's guess.", "Formation energy: −0.201 eV per atom, from hcp Tl (space group P6_3/mmc) and trigonal Te (space group P3_121).", "Magnetism: no moments survive from a start with parallel spins.", "Band gap (revPBE): 0.60 eV, indirect, from a point near k = (0.04, 0.63, 0) to a point near k = (0, 0.42, 0). At their nearest, the two edges' k-points lie 0.18 Å⁻¹ apart. The least direct gap is 0.69 eV, at a point near k = (0, 0.54, 0). Spin–orbit coupling, which is left out, may narrow or close this gap. In our tests on 202 insulators with thallium, pooled over methods from PBE and r²SCAN to hybrids and G₀W₀, it took 0.15 eV off the gap in the median, and up to 1.0. Here k is in the reciprocal axes of the conventional cell."]}, "run_times": {"this_calculation": ["revPBE single point, 2 runs (10 atoms, spin-polarised): 14 s (30 k-points) and 14 s (36 k-points) on 4 vCPUs (AMD EPYC).", "revPBE relaxation, 2 runs (10 atoms): 30 s (36 k-points, 9 steps) and 88 s (63 k-points, 16 steps) on 4 vCPUs (AMD EPYC).", "revPBE relaxation (10 atoms, 96 k-points, 2 steps): 7 s on 16 vCPUs (AMD EPYC).", "revPBE single point with band energies (10 atoms, 60 k-points, bands at 115 k-points): 11 s on 16 vCPUs (AMD EPYC).", "revPBE single point with band energies, 2 runs (10 atoms, 60 k-points): 15 s (bands at 26 k-points) and 19 s (bands at 43 k-points) on 4 vCPUs (AMD EPYC).", "Together these used 17 vCPU-minutes."]}}